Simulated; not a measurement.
{"title": "HCOOH breaking the Si–O back bond of (*O)₃Si(OH), on amorphous SiO₂ with 4.1 OH per nm², at site 1", "sort": "cleavage of a back bond", "process": "chemical etching, by neutral molecules or atoms in a vacuum, with no ions, light or solvent", "equation": "(*O)₃Si(OH) + HCOOH(g) → (*O)₂Si(OCHO)(OH) + *OH", "notation": "A star marks an atom that is bound to the rest of the solid, a dot a dangling bond, and (g) one molecule or atom in the gas.", "surface": "amorphous SiO₂ with 4.1 OH per nm². The values are those of this slab's site 1 alone, and a glass's other sites can differ widely, even with the same formula.", "molecules": ["HCOOH, formic acid"], "series": [{"series": "A molecule breaks one of a surface atom's bonds (the proton's relay: none; the surface: amorphous SiO₂ with 4.1 OH per nm²; the site: 1; the bond: to *O (a back bond); the atom's end groups: (OH); the atom's bonds to the solid: 3)", "what_changes": "the etchant", "here": "HCOOH"}, {"series": "A molecule breaks one of a surface atom's bonds (the etchant: HCOOH; the proton's relay: none; the surface: amorphous SiO₂ with 4.1 OH per nm²; the site: 1; the bond: to *O (a back bond); the atom's bonds to the solid: 3)", "what_changes": "the atom's end groups", "here": "(OH)"}, {"series": "A molecule breaks one of a surface atom's bonds (the etchant: HCOOH; the proton's relay: none; the atom's end groups: (OH); the atom's bonds to the solid: 3; the kind of bond: one to the solid)", "what_changes": "the surface and its site, and where an atom has unlike bonds the one that breaks", "here": "amorphous SiO₂ with 4.1 OH per nm²; site 1; (*O)₃Si(OH); bond to *O (a back bond)"}, {"series": "A molecule breaks one of a surface atom's bonds (the etchant: HCOOH; the proton's relay: none; the surface: amorphous SiO₂ with 4.1 OH per nm²; the site: 1; the atom's end groups at first: (OH); the kind of bond: one to the solid; the earlier steps' gas: H₂O)", "what_changes": "the number of earlier steps on that atom", "here": "0, (*O)₃Si(OH), bond to *O (a back bond)"}], "method": {"slab": "The slab was cut from a glass that the learned potential PET-MAD-S 1.6 quenched from the melt, and that r²SCAN+rVV10 relaxed to zero stress. Its lower part is held, and the cut bonds there are capped with H or OH. That potential chose which silanols to condense, and annealed the top, and r²SCAN+rVV10 then chose among several forms. For this record DFT relaxed all but the 34 held atoms of the slab's 101 (Si₂₉H₁₂O₆₀), in a periodic cell of 12.05 by 12.04 Å at 91° (1.45 nm²) that is 25 Å high. The cell's sides and the held atoms' places were set beforehand, with our DFT code, another plane-wave PAW code.", "dft": "Plane-wave PAW DFT in VASP 6.6.1, with a cutoff of 500 eV, the Γ point alone, Gaussian smearing of 0.01 eV and a dipole correction. Each gas is one molecule in a box, at the same cutoff. The PAW datasets are VASP's C_GW_new, H_GW, O_GW_new and Si, whose projectors are applied in real space on slabs. Structures were converged on r²SCAN+rVV10's own forces, to 0.03 eV/Å unless a doubt says otherwise, by our optimiser, in which a learned potential only chooses the next point. Each energy is then a single point from a fresh start, with its total moment held at a whole number. Where a closed shell on a slab had orbitals that polarise easily, or a narrow gap, a start with opposed moments was tried too, and a triplet if that won, if the gap was narrow or, in r²SCAN+rVV10, if one atom had filled and empty levels close together. A molecule with a small gap was tried at other total moments. Other methods began from r²SCAN+rVV10's moments, and on a slab kept an open shell's total. The lowest state is given, and that search can miss a lower one. The values in HSE06-D3(BJ), rev-vdW-DF2 and RPBE are such single points on r²SCAN+rVV10's structures, and not those methods' own minima or saddles. RPBE has no dispersion term, so can put a state that dispersion binds, as it does a large adsorbed molecule, far too high. Short launches in RPBE start each run, seed its spins, and print the charges of r²SCAN+rVV10's orbitals, which they then hold still. Their energies and forces, of which VASP can warn, aren't used. HSE06's exact exchange is on VASP's coarser grid (PRECFOCK = Fast), which by an estimate puts about 1% of such cases off by 0.02 to 0.05 eV, or over 10% of a small value.", "search": "Paths were searched with the potential PET-MAD (PET-MAD-S 1.6, learned from r²SCAN without spin), with D3(BJ) added. From 3 choices of reacting atoms it relaxed 179 poses with the bonds half made, tried to climb from 26 of them to saddles, and drove the bonds from 16 other starts, and found 11 paths, repeats included. 3 of the lowest paths were then tried in DFT. The record gives one that runs downhill from the gas if there is one, and otherwise the lowest, preferring those without side reactions. Each saddle has a negative curvature in DFT, and was followed down on both sides. A lower path, or another reaction altogether, may exist. Any barrier between the gas and the path's start wasn't searched for in DFT. Beside those counts, a second search from 38 new starts, with another learned potential, offered DFT two further paths. The path that is given came from it. The lowest product was also sought by a second search, from new starts.", "clusters": "A value “on a cluster” is the slab's in HSE06-D3(BJ), plus the named method's less HSE06-D3(BJ)'s on CH8O6Si2, which is cut from each structure around the reacting atoms, with H on its 5 cut bonds. A gas is its own cluster. Those runs are PySCF's, all-electron and scalar-relativistic (X2C), with density fitting and no counterpoise correction. The functionals are in x2c-TZVPPall with added diffuse functions, and the VV10 and rVV10 terms are evaluated on densities that were converged without them. CCSD(T) is on restricted Hartree–Fock orbitals in x2c-TZVPPall, with a frozen core, and without the empty natural orbitals that MP2 and HSE06 hardly fill. MP2 adds those orbitals and the step to x2c-QZVPPall with diffuse functions, without extrapolating. Whatever the cluster leaves out, such as most of a molecule's binding by dispersion, stays the hybrid's. As a test of the cut, the change from r²SCAN+rVV10 to HSE06-D3(BJ) in the barrier differs by 0.03 eV between cluster and slab, or 2% of that value. In six steps of deposition, ωB97M-V's values on a cluster lay a mean 0.07 eV (6%) from its values on the whole slab in our DFT code, mostly binding more, and 0.19 eV (25%) for one adsorption.", "zero_point_terms": "They are harmonic, from the vibrations of 13 atoms at and around the reacting bonds, with all the others held. DFT's are from central differences of 0.03 Å, which soften the turning of an X–H, so that a free H₂'s or HF's reads up to about 200i cm⁻¹. "}, "known_errors": ["Where 17 saddles from the same search were set against experiments, mostly for small molecules on silicon and metals, r²SCAN+rVV10's energy from the gas was off by 0.38 eV on average (70% of their mean size), and too low in 16. Against seven measured activation energies of eliminations from silanes, halodisilanes and germanes in the gas, r²SCAN+rVV10 with zero-point terms was off by 0.18 eV on average (8%), and missed our mark on the changes between like reactions (0.28 eV off, or about 100% of their mean size). On those molecules ωB97M-V (7%) and CCSD(T) (5%) met our marks. The highest step of one atom's removal didn't predict the measured activation energies of eight whole etches of Si and SiO₂, and missed our mark. Three of those, all by halogens or their atoms, had a stage for which no path to a stable product was found, and the other five were off by 0.8 eV on average (about 80%). These checks, and any counts of repeated searches, are from calculations in our DFT code, another code. The quickest 26 of 28 steps that were searched afresh in both codes had the same sort of outcome, though in one a search found only a part of the path. Their r²SCAN+rVV10 barriers and other energies differed by a mean 0.018 eV (under 2%), and by at most 0.05 eV but for two reaction energies (0.13 and 0.28 eV), whose searches probably found different products. The other 2 weren't compared.", "In a random 44 steps with a whole barrier, a harder search from another seed moved that by a mean 0.04 eV (3%), and lowered no highest saddle by over 0.05 eV, but in two it found only a barrier 0.3 or 0.5 eV (5 or 48%) higher. Of eight with a partial or stray path, it lowered one by 1.05 eV (75% of those barriers' mean). Of 11 with no barrier, it gave a saddle in one. ", "Energies are electronic ones, extrapolated to no smearing, with no zero-point, thermal or entropy terms and no spin–orbit coupling. They hold for this slab and coverage, and the slab's size wasn't varied for this case."], "doubts": ["This is one patch of 1.5 nm² of one glass, whose sites differ from each other and from other patches'. It has strained small rings, and hollows about 5 Å deep.", "Some of these results are doubtful; see the notes after them."], "reacting_bonds": {"mechanism_searched": "The reacting Si atom gains OCHO, and the O atom from which it parts gains H.", "site_and_mechanism": "directly", "bonds_to_form": ["Si74–O104", "O77–H105"], "bonds_to_break": ["O102–H105", "Si74–O77"]}, "outcome": "One saddle was found on the path.", "values": [{"quantity": "barrier", "definition": "The energy of the saddle less that of the adsorbed complex. The path itself starts 0.36 eV above the latter, and no barrier between those two was calculated.", "eV": {"r²SCAN+rVV10": 1.38, "CCSD(T) on a cluster": 1.48, "HSE06-D3(BJ)": 1.5, "rev-vdW-DF2": 1.41, "RPBE": 1.53, "ωB97M-V on a cluster": 1.44}, "agreement": "The slab's 3 methods with dispersion span 0.12 eV, or 9% of r²SCAN+rVV10's value.", "zero_point_term_to_add_eV": {"r²SCAN+rVV10": -0.06}}, {"quantity": "saddle's energy from the gas", "definition": "The energy of the saddle less that of the reactants apart. It's negative where the saddle lies below the gas's level.", "eV": {"r²SCAN+rVV10": 0.45, "CCSD(T) on a cluster": 0.58, "HSE06-D3(BJ)": 0.59, "rev-vdW-DF2": 0.54, "RPBE": 1.23, "ωB97M-V on a cluster": 0.54}, "agreement": "The slab's 3 methods with dispersion agree on the sign, and span 0.14 eV, or 31% of r²SCAN+rVV10's value. RPBE, without dispersion, has the same sign as r²SCAN+rVV10.", "zero_point_term_to_add_eV": {"r²SCAN+rVV10": -0.01}}, {"quantity": "reverse barrier", "definition": "The energy of the saddle less that of the path's end.", "eV": {"r²SCAN+rVV10": 0.1, "CCSD(T) on a cluster": 0.13, "HSE06-D3(BJ)": 0.12, "rev-vdW-DF2": 0.11, "RPBE": 0.09, "ωB97M-V on a cluster": 0.11}, "agreement": "The slab's 3 methods with dispersion span 0.02 eV.", "zero_point_term_to_add_eV": {"r²SCAN+rVV10": -0.02}}, {"quantity": "adsorption energy", "definition": "The energy of the adsorbed complex less that of the reactants apart. It's negative where the gas binds, before it reacts. Only places near the reacting sites were searched.", "eV": {"r²SCAN+rVV10": -0.93, "CCSD(T) on a cluster": -0.9, "HSE06-D3(BJ)": -0.91, "rev-vdW-DF2": -0.87, "RPBE": -0.3, "ωB97M-V on a cluster": -0.9}, "agreement": "The slab's 3 methods with dispersion agree on the sign, and span 0.06 eV, or 6% of r²SCAN+rVV10's value. RPBE, without dispersion, has the same sign as r²SCAN+rVV10.", "zero_point_term_to_add_eV": {"r²SCAN+rVV10": 0.05}}, {"quantity": "reaction energy", "definition": "The energy of the path's end less that of the reactants apart. It's negative where the step releases energy. The product is the minimum in which this path ends, and may not be the lowest.", "eV": {"r²SCAN+rVV10": 0.35, "CCSD(T) on a cluster": 0.45, "HSE06-D3(BJ)": 0.48, "rev-vdW-DF2": 0.44, "RPBE": 1.15, "ωB97M-V on a cluster": 0.43}, "agreement": "The slab's 3 methods with dispersion agree on the sign, and span 0.13 eV, or 37% of r²SCAN+rVV10's value. RPBE, without dispersion, has the same sign as r²SCAN+rVV10.", "zero_point_term_to_add_eV": {"r²SCAN+rVV10": 0.01}}, {"quantity": "reaction energy to the lowest product found", "definition": "The same equation's energy, to the lowest product of a separate search over sites and conformers, which a learned potential proposed and DFT relaxed. No path to that product was calculated. This case's series take this value. Its route or site: directly. In it Si74 is bonded to O77, O98, O63 and O104; O78 is bonded to H105 and Si71; O102 is bonded to C103; O104 is bonded to C103 and Si74; H105 is bonded to O78.", "eV": {"r²SCAN+rVV10": -1.06, "HSE06-D3(BJ)": -0.98, "rev-vdW-DF2": -0.94, "RPBE": -0.32}, "agreement": "The slab's 3 methods with dispersion agree on the sign, and span 0.12 eV, or 11% of r²SCAN+rVV10's value. RPBE, without dispersion, has the same sign as r²SCAN+rVV10."}], "rate_constants": {"about": "log₁₀ of rates in s⁻¹ over one saddle at one site, by harmonic transition-state theory. Each takes its method's energies, and r²SCAN+rVV10's quantum vibrations of the atoms that the zero-point terms cover, with those under 50 cm⁻¹ raised to that. The spread is that of the methods with dispersion. It isn't the whole error, since tunnelling, other paths, anharmonic motion and the other atoms' entropy are left out. None is given where a barrier is too low for the theory, or from a molecule that the method binds by under 3kT. They haven't been checked against measurements, and aren't rates of growth or etching.", "tables": [{"of": "From the gas over the saddle. It's for a free site and an ideal gas at 1 Torr, and holds while adsorbed molecules mostly desorb again. None is given where they would mostly fill the site.", "rates": [{"celsius": 250, "log10_per_second": {"r²SCAN+rVV10": -3.1, "CCSD(T) on a cluster": -4.3, "HSE06-D3(BJ)": -4.5, "rev-vdW-DF2": -4.0, "RPBE": -10.6, "ωB97M-V on a cluster": -3.9}, "spread_in_decades": 1.4}, {"celsius": 600, "log10_per_second": {"r²SCAN+rVV10": -1.0, "CCSD(T) on a cluster": -1.7, "HSE06-D3(BJ)": -1.8, "rev-vdW-DF2": -1.5, "RPBE": -5.5, "ωB97M-V on a cluster": -1.5}, "spread_in_decades": 0.8}]}, {"of": "From the adsorbed complex over the saddle. The molecule can desorb instead, so this doesn't rank gases by how readily they react.", "rates": [{"celsius": 25, "log10_per_second": {"r²SCAN+rVV10": -9.8, "CCSD(T) on a cluster": -11.4, "HSE06-D3(BJ)": -11.8, "rev-vdW-DF2": -10.4, "RPBE": -12.3, "ωB97M-V on a cluster": -10.8}, "spread_in_decades": 2.0}, {"celsius": 250, "log10_per_second": {"r²SCAN+rVV10": 0.0, "CCSD(T) on a cluster": -0.9, "HSE06-D3(BJ)": -1.2, "rev-vdW-DF2": -0.3, "RPBE": -1.5, "ωB97M-V on a cluster": -0.5}, "spread_in_decades": 1.2}, {"celsius": 600, "log10_per_second": {"r²SCAN+rVV10": 5.3, "CCSD(T) on a cluster": 4.7, "HSE06-D3(BJ)": 4.6, "rev-vdW-DF2": 5.1, "RPBE": 4.4, "ωB97M-V on a cluster": 5.0}, "spread_in_decades": 0.7}]}, {"of": "Backwards from the path's end over the saddle.", "rates": [{"celsius": 25, "log10_per_second": {"r²SCAN+rVV10": 11.3, "CCSD(T) on a cluster": 10.9, "HSE06-D3(BJ)": 11.1, "rev-vdW-DF2": 11.2, "RPBE": 11.6, "ωB97M-V on a cluster": 11.2}, "spread_in_decades": 0.4}, {"celsius": 250, "log10_per_second": {"r²SCAN+rVV10": 12.1, "CCSD(T) on a cluster": 11.8, "HSE06-D3(BJ)": 12.0, "rev-vdW-DF2": 12.0, "RPBE": null, "ωB97M-V on a cluster": 12.0}, "spread_in_decades": 0.3}]}]}, "states": {"about": "All of these are r²SCAN+rVV10's, unless a key names another method. An atom's number is its place in the cell, and a bonded neighbour is any atom within about 1.3 times the sum of the covalent radii, which at a saddle can be a mere contact. Energies count from the surface before the step, with any arriving gas far away. An imaginary wavenumber is from DFT's curvature along a direction that the optimiser's model gave, so its size is roughly a lower limit. Stiff vibrations are the harmonic ones above 1300 cm⁻¹, of the atoms around the reacting bonds alone. A slab's gap and edges are those of the whole thin slab at its k-points, surface states and underside included, so they aren't the material's own. Where a molecule has no bound empty level, its LUMO is a state of its box. The dipole is the whole cell's, and is positive where its positive end is on top. Bader's charges are from VASP's smooth valence density, in basins that critic2 found, and in tests lay up to 0.23 e from those of our DFT code (about 6% of Si's, and 10% of H's). ", "in_order": [{"state": "the surface before the step", "is": "a minimum", "lengths_Å": {"Si74–O77": 1.62}, "stiff_vibrations_per_cm": [3438, 3508], "bonded_neighbours_Å": {"Si74": "O98 1.59, O77 1.62, O78 1.64, O63 1.65", "O77": "Si69 1.60, Si74 1.62"}, "bader_charges_e": {"Si74": 3.24, "O77": -1.62}, "gap_eV": {"r²SCAN+rVV10": 6.21, "HSE06-D3(BJ)": 7.32}, "band_edges_from_the_vacuum_eV": {"r²SCAN+rVV10": {"highest_filled": -8.14, "lowest_empty": -1.93}, "HSE06-D3(BJ)": {"highest_filled": -9.09, "lowest_empty": -1.78}}, "dipole_e_Å": -0.49, "angles_deg": {"Si74–O77–Si69": 132}}, {"state": "the arriving gas", "is": "a molecule of CH₂O₂", "lengths_Å": {"O102–H105": 0.97}, "stiff_vibrations_per_cm": [1392, 1813, 3029, 3675], "bonded_neighbours_Å": {"O102": "H105 0.97, C103 1.34", "O104": "C103 1.20", "H105": "O102 0.97"}, "bader_charges_e": {"O102": -1.19, "O104": -1.2, "H105": 0.64}, "homo_lumo_gap_eV": {"r²SCAN+rVV10": 6.05, "HSE06-D3(BJ)": 7.46}}, {"state": "the adsorbed complex", "is": "a minimum off the path, the lowest that was found with the gas whole, which may lie at another site", "energy_eV": -0.93, "lengths_Å": {"O102–H105": 1.0, "O104–H101": 1.7, "H105–O92": 1.75}, "stiff_vibrations_per_cm": [1382, 1437, 1721, 3071, 3225, 3365, 3425], "bonded_neighbours_Å": {"O92": "H93 0.97, Si71 1.64", "H101": "O100 0.98", "O102": "H105 1.00, C103 1.31", "O104": "C103 1.22", "H105": "O102 1.00"}, "bader_charges_e": {"O92": -1.48, "H101": 0.72, "O102": -1.22, "O104": -1.24, "H105": 0.68, "sum over the atoms from the gas": 0.01}, "gap_eV": {"r²SCAN+rVV10": 6.04, "HSE06-D3(BJ)": 7.4}, "dipole_e_Å": -0.67}, {"state": "the path's start", "is": "a minimum", "energy_eV": -0.57, "lengths_Å": {"Si74–O104": 3.18, "O77–H105": 1.88, "O102–H105": 0.99, "Si74–O77": 1.64}}, {"state": "the saddle", "is": "a saddle", "energy_eV": 0.45, "lengths_Å": {"Si74–O104": 1.67, "O77–H105": 0.97, "O102–H105": 2.06, "Si74–O77": 2.48}, "angles_deg": {"O77–Si74–O104": 74, "O102–H105–O77": 125, "Si74–O77–H105": 103}, "stiff_vibrations_per_cm": [1398, 1749, 3030, 3500, 3708, 3715], "bonded_neighbours_Å": {"Si74": "O63 1.64, O98 1.65, O78 1.65, O104 1.67", "O77": "H105 0.97, Si69 1.61", "O102": "C103 1.21", "O104": "C103 1.33, Si74 1.67", "H105": "O77 0.97"}, "bader_charges_e": {"Si74": 3.23, "O77": -1.47, "O102": -1.19, "O104": -1.39, "H105": 0.67, "sum over the atoms from the gas": -0.15}, "gap_eV": {"r²SCAN+rVV10": 5.78, "HSE06-D3(BJ)": 7.15}, "dipole_e_Å": -0.29}, {"state": "the path's end", "is": "a minimum", "energy_eV": 0.35, "lengths_Å": {"Si74–O104": 1.66, "O77–H105": 0.96, "O102–H105": 3.14, "Si74–O77": 2.86}, "stiff_vibrations_per_cm": [1397, 1739, 3060, 3119, 3334, 3825], "bonded_neighbours_Å": {"Si74": "O98 1.62, O63 1.64, O78 1.64, O104 1.66", "O77": "H105 0.96, Si69 1.62", "O102": "C103 1.21", "O104": "C103 1.33, Si74 1.66", "H105": "O77 0.96"}, "bader_charges_e": {"Si74": 3.23, "O77": -1.47, "O102": -1.2, "O104": -1.4, "H105": 0.67, "sum over the atoms from the gas": -0.13}, "gap_eV": {"r²SCAN+rVV10": 5.89, "HSE06-D3(BJ)": 7.23}, "dipole_e_Å": -0.5}]}, "structures": {"about": "Positions in Å of the reacting groups and the atoms that hold them, with the vacuum along +z. The minima and saddles are r²SCAN+rVV10's. The slab is periodic in its plane, so two bonded atoms may be printed a cell apart.", "the path's start": "O63 7.17 2.73 13.51; Si69 6.09 -0.68 14.41; Si74 7.49 1.80 14.82; O77 6.18 0.83 15.01; O78 8.65 0.66 14.59; O98 7.97 2.63 16.10; O102 3.70 2.24 15.07; C103 4.04 3.51 15.22; O104 5.17 3.89 15.43; H105 4.52 1.70 15.14; H106 3.17 4.17 15.13", "the saddle": "O63 7.27 2.86 13.59; Si69 6.06 -0.69 14.33; Si74 8.06 2.38 14.94; O77 6.11 0.85 14.80; O78 8.82 0.91 14.88; O98 9.31 3.41 15.25; O102 5.13 3.14 15.92; C103 6.01 2.89 16.70; O104 7.25 2.53 16.40; H105 5.37 1.46 14.74; H106 5.88 2.94 17.79", "the path's end": "O63 7.29 2.87 13.58; Si69 5.96 -0.60 14.31; Si74 8.13 2.47 14.93; O77 5.72 0.96 14.68; O78 8.86 1.00 14.88; O98 9.31 3.53 15.27; O102 5.55 3.95 16.00; C103 5.99 2.96 16.54; O104 7.18 2.42 16.29; H105 5.16 1.48 14.09; H106 5.46 2.42 17.33"}, "notes_on_the_results": {"doubts": ["At the saddle none of the step's own bonds is clearly forming or breaking: each is either well beyond a bond's length or little changed by the unstable mode, in which H97 moves most. So it's either a very loose saddle or that of another motion on the way, such as a group's turning. Values that rest on it are this path's, and a better path may lie lower."]}, "run_times": ["search for the lowest product with the learned potential PET-MAD and D3(BJ) (106 atoms): 704 s on 16 vCPUs (AMD EPYC).", "search for the step's paths with the learned potential PET-MAD and D3(BJ) (106 atoms): 4,572 s on 16 vCPUs (AMD EPYC).", "starts for a second search with the learned potential PET-MAD and D3(BJ) (106 atoms): 426 s on 8 vCPUs (AMD EPYC).", "searches for saddles and their ends with a learned potential, and not DFT (106 atoms): 255 s on one shared H100.", "single points on a second search's paths with the learned potential PET-MAD and D3(BJ) (106 atoms): 185 s on 4 vCPUs (Intel Xeon).", "first guesses at the step's saddles with the learned potential PET-MAD and D3(BJ) (106 atoms): 696 s on 16 vCPUs (AMD EPYC).", "relaxations with a learned potential, and not DFT (106 atoms): 85 s on one shared H100.", "checks of the proposed structures with the learned potential PET-MAD and D3(BJ) (106 atoms): 46 s on 8 vCPUs (AMD EPYC).", "single points of a molecule or a capped cluster in HSE06-D3(BJ), ωB97M-V, r²SCAN+rVV10, in a triple-zeta basis, in PySCF, 5 runs (5 to 17 atoms): 19 to 154 s each on 8 vCPUs (AMD EPYC).", "CCSD(T) of a molecule or a capped cluster in a triple-zeta basis, with MP2 in a quadruple-zeta one, in PySCF, 2 runs (5 to 12 atoms): 14 to 126 s each on 8 vCPUs (AMD EPYC).", "CCSD(T) of a molecule or a capped cluster in a triple-zeta basis, with MP2 in a quadruple-zeta one, in PySCF, 3 runs (17 atoms): 576 to 1,332 s each on 16 vCPUs (AMD EPYC)."]}